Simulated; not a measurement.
{"formula": "Rb2CuV2O4(PO4)2", "space_group": "P2_1/c", "property": "phonon spectrum", "method": {"name": "harmonic phonons by finite displacements in r²SCAN", "program": "The DFT code for the forces and phonopy 4.13 for the dynamical matrices, with our own scripts for the force constants, their interpolation and the sums", "known_error": "In our tests of r²SCAN on magnetic insulators, mostly with a U, the highest optical frequency at Γ, without any longitudinal shift, was typically 1% from the measured one and at worst 35% (17 crystals), and the entropy, which lacks the spins' part, up to 22% too low (4). Those tests had phonopy's usual interpolation, and not this one, which hasn't been tested against measurement. It's least sure for the softest sound waves, which it can make too stiff or too soft, and so for the displacements, above all in layers, chains or molecules."}, "notes": ["The force constants are from frozen waves at 8 distinct wavevectors, on a superlattice that is at least 9 Å across. One further wave was calculated apart, and the interpolation doesn't use it.", "The LO–TO splitting is from Born charges and ε∞ found by perturbation theory with PBEsol+U, on the crystal as relaxed in PBEsol+U, with a U of 7 eV on Cu and 2.4 eV on V, so the longitudinal modes and the highest frequency are less sure than the rest.", "On a superlattice under 10 Å across the displacements may be off by 5% or more, since it has few of the long waves on which they rest.", "The sums over the modes are given whether or not the crystal survives to each temperature, and leave out anharmonicity, thermal expansion and the spins' part.", "An instability between the calculated wavevectors could be missed, as could a weak one to a uniform strain.", "The Debye temperature is that of a Debye spectrum with the same mean frequency, and can lie far from the usual one, which rests on the sound waves.", "Wavevectors q are in the reciprocal axes of the conventional cell.", "The remaining notes are on the crystal's structure and ground state.", "r²SCAN can choose the wrong magnetic order, or give one to a crystal that really has none."], "caution": "The crystal's structure or ground state is in some doubt; see the notes after the results.", "values": {"has_imaginary_modes": false, "highest_frequency_cm-1": 1141, "optical_frequencies_at_gamma_cm-1": [41, 50, 53, 53, 56, 59, 63, 67, 67, 71, 82, 87, 88, 94, 96, 96, 99, 100, 101, 110, 119, 125, 125, 127, 131, 143, 147, 154, 160, 170, 170, 173, 186, 189, 203, 211, 223, 226, 229, 231, 233, 251, 255, 255, 272, 273, 274, 283, 283, 286, 289, 300, 300, 315, 328, 337, 338, 340, 347, 355, 358, 358, 374, 395, 421, 426, 436, 456, 458, 469, 469, 475, 479, 534, 547, 552, 571, 577, 579, 588, 604, 606, 608, 631, 632, 634, 636, 938, 942, 946, 949, 952, 965, 967, 969, 971, 979, 983, 985, 991, 995, 1003, 1004, 1022, 1026, 1051, 1075, 1093, 1095, 1110, 1141], "frequencies_at_zone_boundary_cm-1": {"q = (0, 0, 1/2)": [33, 33, 45, 45, 52, 52, 62, 62, 65, 65, 66, 66, 80, 80, 92, 92, 97, 97, 102, 102, 106, 106, 109, 109, 124, 124, 132, 132, 136, 136, 146, 146, 169, 169, 185, 185, 192, 192, 215, 215, 227, 227, 239, 239, 248, 248, 255, 255, 270, 270, 286, 286, 296, 296, 298, 298, 336, 336, 345, 345, 347, 347, 358, 358, 366, 366, 412, 412, 427, 427, 465, 465, 471, 471, 478, 478, 542, 542, 559, 559, 578, 578, 598, 598, 607, 607, 632, 632, 636, 636, 944, 944, 951, 951, 954, 954, 967, 967, 972, 972, 983, 983, 1003, 1003, 1010, 1010, 1045, 1045, 1074, 1074, 1104, 1104, 1120, 1120], "q = (1/2, 0, 0)": [33, 44, 47, 53, 53, 56, 58, 62, 63, 66, 71, 72, 78, 79, 81, 87, 90, 94, 102, 104, 109, 115, 118, 119, 129, 135, 142, 143, 145, 148, 151, 165, 169, 183, 187, 189, 191, 205, 207, 208, 212, 226, 234, 240, 246, 249, 254, 259, 263, 264, 268, 279, 280, 291, 297, 301, 308, 311, 317, 326, 331, 338, 347, 364, 368, 386, 395, 421, 430, 432, 451, 468, 472, 484, 496, 500, 536, 542, 562, 571, 572, 579, 587, 592, 605, 610, 615, 617, 636, 642, 940, 940, 942, 945, 959, 966, 974, 981, 988, 989, 993, 993, 995, 998, 998, 1000, 1026, 1060, 1063, 1088, 1093, 1104, 1117, 1122], "q = (0, 1/2, 0)": [34, 34, 40, 40, 50, 50, 59, 59, 61, 61, 68, 68, 72, 72, 81, 81, 97, 97, 100, 100, 107, 107, 113, 113, 127, 127, 133, 133, 136, 136, 150, 150, 165, 165, 195, 195, 201, 201, 211, 211, 228, 228, 231, 231, 255, 255, 262, 262, 282, 282, 287, 287, 291, 291, 303, 303, 332, 332, 337, 337, 342, 342, 353, 353, 386, 386, 405, 405, 434, 434, 457, 457, 471, 471, 478, 478, 539, 539, 563, 563, 584, 584, 595, 595, 610, 610, 632, 632, 634, 634, 940, 940, 948, 948, 966, 966, 967, 967, 980, 980, 988, 988, 996, 996, 1013, 1013, 1024, 1024, 1076, 1076, 1094, 1094, 1140, 1140], "q = (1/2, 1/2, 0)": [39, 39, 54, 54, 59, 59, 61, 61, 65, 65, 74, 74, 78, 78, 90, 90, 92, 92, 100, 100, 113, 113, 115, 115, 126, 126, 140, 140, 150, 150, 157, 157, 176, 176, 191, 191, 202, 202, 207, 207, 214, 214, 237, 237, 247, 247, 251, 251, 264, 264, 281, 281, 291, 291, 299, 299, 307, 307, 319, 319, 334, 334, 359, 359, 376, 376, 407, 407, 432, 432, 458, 458, 480, 480, 497, 497, 540, 540, 566, 566, 580, 580, 586, 586, 608, 608, 616, 616, 639, 639, 940, 940, 944, 944, 964, 964, 978, 978, 991, 991, 992, 992, 995, 995, 1003, 1003, 1034, 1034, 1080, 1080, 1098, 1098, 1121, 1121], "q = (0, 1/2, 1/2)": [40, 40, 46, 46, 49, 49, 59, 59, 66, 66, 69, 69, 76, 76, 87, 87, 99, 99, 101, 101, 105, 105, 110, 110, 123, 123, 132, 132, 144, 144, 158, 158, 166, 166, 179, 179, 193, 193, 218, 218, 222, 222, 240, 240, 252, 252, 257, 257, 278, 278, 288, 288, 289, 289, 307, 307, 313, 313, 339, 339, 344, 344, 358, 358, 379, 379, 412, 412, 427, 427, 467, 467, 470, 470, 476, 476, 541, 541, 559, 559, 580, 580, 599, 599, 608, 608, 633, 633, 634, 634, 944, 944, 950, 950, 956, 956, 966, 966, 972, 972, 981, 981, 1002, 1002, 1009, 1009, 1043, 1043, 1069, 1069, 1114, 1114, 1117, 1117], "q = (1/2, 0, 1/2)": [46, 46, 52, 52, 56, 56, 60, 60, 68, 68, 80, 80, 84, 84, 88, 88, 90, 90, 103, 103, 109, 109, 117, 117, 132, 132, 136, 136, 146, 146, 163, 163, 172, 172, 186, 186, 196, 196, 206, 206, 219, 219, 232, 232, 242, 242, 257, 257, 267, 267, 270, 270, 284, 284, 306, 306, 312, 312, 326, 326, 333, 333, 359, 359, 375, 375, 409, 409, 426, 426, 464, 464, 479, 479, 498, 498, 541, 541, 566, 566, 573, 573, 592, 592, 608, 608, 616, 616, 638, 638, 940, 940, 948, 948, 958, 958, 972, 972, 990, 990, 995, 995, 998, 998, 1001, 1001, 1042, 1042, 1082, 1082, 1096, 1096, 1117, 1117], "q = (1/2, 1/2, 1/2)": [50, 50, 53, 53, 54, 54, 61, 61, 68, 68, 78, 78, 82, 82, 86, 86, 97, 97, 105, 105, 106, 106, 116, 116, 126, 126, 140, 140, 143, 143, 168, 168, 176, 176, 181, 181, 201, 201, 205, 205, 220, 220, 233, 233, 238, 238, 262, 262, 264, 264, 271, 271, 287, 287, 301, 301, 315, 315, 317, 317, 333, 333, 360, 360, 378, 378, 412, 412, 425, 425, 462, 462, 479, 479, 498, 498, 540, 540, 568, 568, 578, 578, 586, 586, 609, 609, 616, 616, 638, 638, 940, 940, 949, 949, 958, 958, 972, 972, 992, 992, 992, 992, 998, 998, 999, 999, 1048, 1048, 1079, 1079, 1096, 1096, 1118, 1118]}, "dispersion_cm-1": {"(ζ, 0, 0)": {"ζ = 0": [0, 0, 0, 41, 50, 53, 53, 56, 62, 63, 67, 71, 71, 82, 87, 88, 94, "…", 1075, 1095, 1110, 1113, 1141], "ζ = 1/4*": [29, 39, 47, 49, 53, 55, 56, 60, 62, 67, 68, 75, 78, 78, 82, "…", 1081, 1094, 1104, 1118, 1126], "ζ = 1/2": [33, 44, 47, 53, 53, 56, 58, 62, 63, 66, 71, 72, 78, 79, 81, "…", 1088, 1093, 1104, 1117, 1122]}, "(0, ζ, 0)": {"ζ = 0": [0, 0, 0, 41, 50, 53, 55, 57, 59, 63, 67, 67, 71, 82, 87, 88, 96, "…", 1076, 1093, 1095, 1137, 1141], "ζ = 1/4*": [19, 23, 30, 44, 50, 51, 54, 57, 60, 64, 66, 71, 71, 78, 82, "…", 1076, 1094, 1095, 1138, 1141], "ζ = 1/2": [34, 34, 40, 40, 50, 50, 59, 59, 61, 61, 68, 68, 72, 72, 81, 81, 97, 97, 100, 100, 107, 107, 113, 113, 127, 127, 133, 133, 136, 136, "…", 1013, 1013, 1024, 1024, 1076, 1076, 1094, 1094, 1140, 1140]}, "(0, 0, ζ)": {"ζ = 0": [0, 0, 0, 41, 50, 53, 53, 56, 61, 63, 67, 71, 74, 82, 87, 88, 94, "…", 1081, 1094, 1095, 1110, 1141], "ζ = 1/4*": [17, 27, 37, 46, 52, 54, 55, 56, 62, 65, 68, 70, 74, 84, 89, "…", 1078, 1096, 1105, 1109, 1134], "ζ = 1/2": [33, 33, 45, 45, 52, 52, 62, 62, 65, 65, 66, 66, 80, 80, 92, 92, 97, 97, 102, 102, 106, 106, 109, 109, 124, 124, 132, 132, 136, 136, "…", 1010, 1010, 1045, 1045, 1074, 1074, 1104, 1104, 1120, 1120]}}, "density_of_states": {"bin_width_cm-1": 100, "percent_of_modes": [16, 17, 15, 10, 9, 7, 5, 0, 0, 12, 7, 2]}, "mean_frequency_cm-1": 432, "mean_frequency_by_element_cm-1": {"Rb": 72, "Cu": 210, "V": 377, "P": 636, "O": 485}, "debye_temperature_of_the_mean_frequency_K": 828, "widest_gap_cm-1": 296, "branch_groups": [{"branches": 66, "range_cm-1": [0, 386], "kinetic_energy_percent": {"O": 55, "Rb": 18, "V": 12}}, {"branches": 4, "range_cm-1": [393, 438], "kinetic_energy_percent": {"O": 78, "V": 19}}, {"branches": 6, "range_cm-1": [451, 500], "kinetic_energy_percent": {"O": 80}}, {"branches": 14, "range_cm-1": [534, 642], "kinetic_energy_percent": {"O": 76, "P": 19}}, {"branches": 24, "range_cm-1": [938, 1141], "kinetic_energy_percent": {"O": 71, "P": 20}}], "zero_point_energy_meV_per_atom": 80.3, "vibrational_free_energy_meV_per_atom": {"50 K": 80, "100 K": 77, "200 K": 66, "298 K": 47, "600 K": -43, "1000 K": -215}, "vibrational_entropy_J_per_K_mol_atoms": {"50 K": 2.6, "100 K": 7.1, "200 K": 15.0, "298 K": 21.3, "600 K": 35.2, "1000 K": 46.9}, "isochoric_heat_capacity_J_per_K_mol_atoms": {"50 K": 4.4, "100 K": 8.7, "200 K": 14.2, "298 K": 17.4, "600 K": 22.0, "1000 K": 23.7}, "isochoric_specific_heat_at_298_K_J_per_g_K": 0.56, "mean_on_site_force_constant_N_per_m": {"Rb": 31, "Cu": 228, "V": 720, "P": 975, "O": 324}, "rms_displacement_along_one_axis_at_298_K_Å": {"Rb": 0.149, "Cu": 0.092, "V": 0.093, "P": 0.084, "O": 0.122}, "rms_displacement_along_one_axis_at_0_K_Å": {"Rb": 0.055, "Cu": 0.043, "V": 0.043, "P": 0.041, "O": 0.064}, "rms_displacement_by_axis_at_298_K_Å": {"Rb": {"a": 0.153, "b": 0.14, "c": 0.157}, "Cu": {"a": 0.08, "b": 0.095, "c": 0.1}, "V": {"a": 0.097, "b": 0.09, "c": 0.091}, "P": {"a": 0.088, "b": 0.079, "c": 0.085}, "O": {"a": 0.121, "b": 0.115, "c": 0.129}}}, "structure": {"cell": {"a": 4.965, "b": 11.406, "c": 9.558, "beta": 94.31}, "sites": [["Rb", "4e", 0.07, 0.1335, 0.3923], ["Cu", "2a", 0, 0, 0], ["V", "4e", 0.4442, 0.6106, 0.7534], ["P", "4e", 0.4878, 0.6407, 0.4223], ["O", "4e", 0.1279, 0.6203, 0.7814], ["O", "4e", 0.1871, 0.6144, 0.3966], ["O", "4e", 0.3368, 0.0332, 0.1156], ["O", "4e", 0.4083, 0.0181, 0.6374], ["O", "4e", 0.4324, 0.1715, 0.923], ["O", "4e", 0.4289, 0.2429, 0.1692]], "relaxed_in": "r²SCAN", "starting_structure": "a measured one from the Crystallography Open Database"}, "ground_state": {"method": "r²SCAN", "program": "dft", "energy_above_hull_meV_per_atom": 0, "magnetic_order": "ferromagnetic", "kind_of_order_is_decided_in_this_method": false}, "notes_on_the_results": {"notes": ["For the interpolation, each force constant, apart from the dipoles' part, which is summed by Ewald's method, is shared among its pair's periodic images, with weights that fall as the seventh power of their distance, and the shares are then adjusted to meet Born and Huang's conditions of rotational invariance and zero stress. That leaves the modes at the superlattice's own wavevectors as they were calculated.", "Calculated apart, the lowest mode is 25 cm⁻¹ at q = (1/6, 1/6, 0), where the interpolation gives 25.", "The optical frequencies at Γ are without the shift of the longitudinal modes, which takes none above the highest.", "The zone's boundary is listed only where a wave doubles the cell. The softest mode there has 39% of its kinetic energy on Rb, 31% on O and 12% on V, and moves the atoms mostly along a.", "The forces are those of its calculated ferromagnetic order at 0 K.", "The dispersion's lines are in the reciprocal axes of the conventional cell, and run from Γ up to the wave that doubles the primitive cell. A point with * is interpolated, which is least sure for the lowest branches, and can make a real mode imaginary, or an imaginary one real. At ζ = 0 the longitudinal modes have their shift for that direction. On a superlattice under 10 Å across, a low mode with * can be off by half or more, as one was in our test of HfVGe. Only the lowest and the highest modes are listed, and … stands for the rest.", "The remaining notes are on the crystal's structure and ground state.", "The magnetic order is undecided, since the lowest states are too close to rank with confidence.", "Without a U, the gap in r²SCAN of a compound with moments on an open d shell can be several times too narrow."]}, "run_times": {"this_property": ["r²SCAN single point, 327 runs (spin-polarised): from 38 s (38 atoms, 48 k-points) to 16 min (228 atoms, 8 k-points) on 16 vCPUs, summing to 18 h.", "PBEsol+U single point, 2 runs (38 atoms, 20 k-points, spin-polarised): 55 to 57 s each on 4 vCPUs (Intel Xeon).", "PBEsol+U single point (38 atoms, 72 k-points, spin-polarised): 24 s on 16 vCPUs (AMD EPYC).", "PBEsol+U search for the lowest filling of the orbitals (38 atoms, 6 k-points, spin-polarised, light settings): 2.3 min on 4 vCPUs (Intel Xeon).", "PBEsol+U relaxation (38 atoms, 20 k-points, spin-polarised, 8 steps): 31 s on 16 vCPUs (AMD EPYC).", "PBEsol+U single point with band energies, 3 runs (38 atoms, 72 k-points, spin-polarised): from 22 s (bands at 10 k-points) to 45 s (bands at 71 k-points) on 16 vCPUs (AMD EPYC), summing to 1.8 min.", "PBEsol+U DFPT permittivity and Born charges with their ground state (38 atoms, 36 k-points, further k-points of its own for the field's response, spin-polarised): 2.2 min on 16 vCPUs (AMD EPYC).", "phonopy, phonon spectrum and thermal properties from given force constants (38 atoms): 15 s on 4 vCPUs (AMD EPYC).", "phonopy, phonon spectrum and thermal properties from given force constants (38 atoms): 2.0 min on 1 vCPU (Intel Xeon).", "phonopy, phonon density of states from given force constants (38 atoms): 25 s on 1 vCPU (Intel Xeon).", "phonopy, phonon dispersion from given force constants (38 atoms): 3 s on 1 vCPU (Intel Xeon).", "Together these used 284 vCPU-hours."]}}